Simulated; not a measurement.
{"formula": "Rb2ZrF6", "space_group": "P-3m1", "property": "surface energy and band edges", "of": {"face": "(0 0 0 1)", "termination": "Rb, with 3 F at 0.34 Å beneath it as cut"}, "method": {"name": "r²SCAN on a slab, with HSE06 for the band edges that are marked so", "program": "dft", "known_error": "In our tests on ten faces, ionisation energies were on average 0.4 eV off in HSE06 and 0.8 in r²SCAN, and up to 1.1 and 1.7 too low (MgO), and seven faces' affinities 0.3 and 0.4 eV off on average, and up to 0.9 and 1.2; the surface energy is untested."}, "notes": ["The cut breaks 18.5 Rb–F (2.89 Å) bonds per nm², for the two new faces together.", "The slab is bare and stoichiometric. A learned potential (PET-OMat) chose its cut and starting positions, from which r²SCAN relaxed it, with its middle held. A reconstruction may have been missed.", "The remaining notes are on the crystal's structure and ground state.", "The gap of a halide in r²SCAN is typically 25 to 35% too narrow, by our tests."], "caution": "Some of these results are doubtful; see the notes after them.", "values": {"surface_energy_J_per_m2": 0.21, "ionisation_energy_eV": 8.52, "electron_affinity_eV": 0.91, "ionisation_energy_hse06_eV": 9.64, "electron_affinity_hse06_eV": 0.5, "gap_at_face_eV": 7.61, "tensile_surface_stress_averaged_over_directions_N_per_m": 0.0, "outer_atoms_move_out_from_slab_middle_A": {"Rb": -0.19}}, "structure": {"cell": {"a": 6.124, "c": 4.766}, "sites": [["Rb", "2d", "1/3", "2/3", 0.3019], ["Zr", "1a", 0, 0, 0], ["F", "6i", 0.1592, 0.8408, 0.7691]], "relaxed_in": "r²SCAN", "starting_structure": "a measured one from the Crystallography Open Database", "slab": {"atoms": 45, "thickness_A": 23.8, "surface_cell": {"a": 6.12, "b": 6.12, "gamma": 120.0}}}, "ground_state": {"method": "r²SCAN", "program": "dft", "energy_above_hull_meV_per_atom": 0, "magnetic_order": "none"}, "notes_on_the_results": {"notes": ["The gap is wider than any in our tests, so the band edges may be off by more than in those."]}, "run_times": {"this_property": ["The learned potential PET-OMat, first guess at the structure, which DFT may not use (9 atoms): 8 s on 4 vCPUs (AMD EPYC).", "The learned potential PET-OMat, screening and relaxations of candidate slabs, 3 runs (at most 128 atoms): from 40 s (1 face) to 5.5 min (12 faces) on 16 vCPUs (AMD EPYC), summing to 7.2 min.", "r²SCAN relaxation in a fixed cell, 6 runs (cell with vacuum): from 9 s (27 atoms, 9 k-points, 5 steps) to 30 s (45 atoms, 9 k-points, 6 steps) on 16 vCPUs, summing to 98 s.", "r²SCAN single point, 8 runs: from 11 s (9 atoms, 112 k-points) to 42 s (27 atoms, 20 k-points, cell with vacuum) on 4 vCPUs (Intel Xeon), summing to 2.7 min.", "r²SCAN single point, 4 runs (cell with vacuum): from 8 s to 30 s (both of those: 45 atoms, 16 k-points) on 16 vCPUs, summing to 83 s.", "r²SCAN single point with band energies, 3 runs (cell with vacuum): from 24 s (45 atoms, 16 k-points, bands at 7 k-points) to 40 s (36 atoms, 20 k-points, bands at 22 k-points) on 16 vCPUs (Intel Xeon), summing to 1.7 min.", "r²SCAN single point with band energies, 2 runs (9 atoms, bands at 1 k-point): 6 s (36 k-points) and 7 s (60 k-points) on 4 vCPUs (Intel Xeon).", "HSE06 single point with band energies (9 atoms, 36 k-points, bands at 1 k-point): 7 s on 16 vCPUs (Intel Xeon).", "HSE06 single point, 3 runs (27 atoms, cell with vacuum): from 13 s to 47 s (both of those: 4 k-points) on 16 vCPUs (Intel Xeon), summing to 84 s.", "Together these used 3.8 vCPU-hours.", "These runs were for 3 cuts of its faces together."]}}